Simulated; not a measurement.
{"formula": "Rb3TeO4F", "space_group": "P-43m", "property": "elastic stiffness", "method": {"name": "r²SCAN, from the stresses under strains of about 1% with the atoms relaxed, at 0 K", "program": "dft", "known_error": "In our tests of r²SCAN on semiconductors and insulators without moments, the bulk modulus was typically 6% from the measured one (167 crystals), and the shear modulus 4%, mostly too high (57)."}, "notes": ["The constants are the independent ones, in Voigt's notation.", "The first three moduli are a polycrystal's, as Hill's means of Reuss's and Voigt's bounds, and they give the sound speeds and the Debye temperature. The hydrostatic bulk modulus is a single crystal's, in the limit of zero pressure. The minimum conductivity is Cahill's estimate of what vibrations alone would carry in the same solid fully disordered, at high temperature, and isn't the crystal's.", "An elastically stable crystal can still have unstable vibrations.", "The values leave out spin–orbit coupling.", "The remaining notes are on the crystal's structure and ground state.", "The gap in r²SCAN is typically 20 to 30% too narrow, by our tests."], "structure": {"cell": {"a": 5.896}, "sites": [["Rb", "3c", 0, 0.5, 0.5], ["Te", "1a", 0, 0, 0], ["O", "4e", 0.1783, 0.1783, 0.1783], ["F", "1b", 0.5, 0.5, 0.5]], "relaxed_in": "r²SCAN", "starting_structure": "a calculated one, made by putting other elements into a structure from the Materials Project or the Crystallography Open Database and relaxing it with the learned potential PET-OMat"}, "values": {"bulk_modulus_GPa": 27.5, "shear_modulus_GPa": 11.0, "young_modulus_GPa": 29.1, "poisson_ratio": 0.32, "elastically_stable": true, "elastic_constants_GPa": {"C11": 36.8, "C12": 22.8, "C44": 14.8}, "density_g_per_cm3": 3.78, "hydrostatic_bulk_modulus_GPa": 27.5, "bulk_modulus_bounds_GPa": [27.5, 27.5], "shear_modulus_bounds_GPa": [10.3, 11.7], "universal_anisotropy_index": 0.68, "bulk_over_shear_modulus": 2.5, "young_moduli_along_x_y_z_GPa": [19.4, 19.4, 19.4], "linear_compressibilities_along_x_y_z_per_TPa": [12.1, 12.1, 12.1], "longitudinal_sound_speed_km_per_s": 3.34, "transverse_sound_speed_km_per_s": 1.7, "mean_sound_speed_km_per_s": 1.91, "debye_temperature_K": 200, "minimum_lattice_thermal_conductivity_W_per_m_K": 0.47}, "ground_state": {"method": "r²SCAN", "program": "dft", "energy_above_hull_meV_per_atom": 18, "magnetic_order": "none"}, "run_times": {"this_property": ["r²SCAN relaxation in a fixed cell for the elastic constants, 3 runs (9 atoms, 5×5×5 k-mesh): from 8 s (1 step) to 48 s (5 steps) on 4 vCPUs (Intel Xeon), summing to 95 s."]}}